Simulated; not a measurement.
{"formula": "Cs2RhOCl5", "space_group": "Cmcm", "property": "magnetic ground state among collinear orders", "method": {"name": "r²SCAN+rVV10", "program": "dft", "known_error": "On insulators without a U in our tests, it told rightly whether a magnet has a net moment or is an antiferromagnet in 124 of 135, missed measured ordered moments by 0.4 μB on average, and gave an order to 9 of 22 that really have none. Its competing phases and elements may have used one too. Put on one zero, their energies agreed within 0.13 meV per atom in nine of ten, but about one magnetic run in fifty ended in another state."}, "notes": ["The moments are spins alone, and a site's is that within a sphere whose radius is about 0.4 of its atom's shortest bond. That holds only a third to three quarters of a 4d or 5d ion's spin.", "A label such as Cl1 counts that element's sites, in the structure's order.", "Without a U, the gap in r²SCAN+rVV10 of a compound with moments on an open d shell can be several times too narrow."], "caution": "Some of these results are doubtful; see the notes after them.", "values": {"magnetic_order": "antiferromagnetic", "kind_of_order_is_decided_in_this_method": true, "net_moment_μB_per_formula_unit": 0.0, "site_moments_μB": {"Rh": [0.61, -0.61], "O": [0.88, -0.88], "Cl1": [0.03, -0.03]}, "list_of_orders": [{"order": "the ground state's order (spins opposed in all of the Rh–Rh pairs at 5.55 Å, all at 7.13 Å and half at 7.16 Å)", "energy_meV_per_magnetic_atom": -1.9}, {"order": "spins opposed in all of the Rh–Rh pairs at 5.55 Å, none at 7.13 Å and none at 7.16 Å", "energy_meV_per_magnetic_atom": -1.8}, {"order": "spins opposed in all of the Rh–Rh pairs at 5.55 Å, none at 7.13 Å and all at 7.16 Å", "energy_meV_per_magnetic_atom": -1.4}, {"order": "spins opposed in half of the Rh–Rh pairs at 5.55 Å, all at 7.13 Å and half at 7.16 Å", "energy_meV_per_magnetic_atom": -0.9}, {"order": "parallel spins", "energy_meV_per_magnetic_atom": 0}]}, "structure": {"cell": {"a": 7.13, "b": 16.374, "c": 8.41}, "sites": [["Cs", "4c", 0, 0.0315, 0.25], ["Cs", "4c", 0, 0.7292, 0.25], ["Rh", "4c", 0, 0.3896, 0.25], ["O", "4c", 0, 0.497, 0.25], ["Cl", "4c", 0, 0.2431, 0.25], ["Cl", "16h", 0.2337, 0.3838, 0.0526]], "relaxed_in": "r²SCAN+rVV10", "starting_structure": "a calculated one from the Materials Project"}, "ground_state": {"method": "r²SCAN+rVV10", "program": "dft", "energy_above_hull_meV_per_atom": 65}, "notes_on_the_results": {"notes": ["By their coarse meshes of k-points, the list's energies can be several meV off.", "Spins are opposed in all of the Rh–Rh pairs at 5.55 Å and in all at 7.13 Å. The spins form (110) layers 1.4 to 5.1 Å apart, two up and two down.", "This is the lowest state found from nine collinear starts. The list's distances and energies, per Rh, are from rougher runs with fewer k-points, on the structure relaxed from parallel spins. With the full k-points, and relaxed only where that promised a gain, this state lies 1.9 meV per Rh below parallel spins. Relaxing this order promised next to no gain, so its structure is the one to which the parallel start relaxed. The list leaves out further states, from −0.7 up.", "The ground state leaves out spin–orbit coupling, which is strong on Rh, and can change or remove the moments, and with them the order and any gap."]}}